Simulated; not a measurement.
{"formula": "Rb2MgHgF6", "space_group": "Fm-3m", "property": "effective masses", "method": {"name": "r²SCAN without spin–orbit coupling or phonons, as the bare bands' conductivity masses, averaged over each edge's carriers at 300 K", "program": "The DFT code and BoltzTraP2 26.3.1", "known_error": "We have no test on bands as narrow as its holes', whose masses depend strongly on the functional, and whose real carriers often hop as small polarons, while in our tests the electrons' masses of 12 semiconductors were 8% off HSE06's."}, "notes": ["The distance to the next band is the least at one k-point, among the states within 0.1 eV of the edge.", "Spin–orbit coupling on its heavy atoms can change the masses markedly.", "Coordinates of k are in the reciprocal axes of the conventional cell.", "The remaining notes are on the crystal's structure and ground state.", "The gap of a halide in r²SCAN is typically 25 to 35% too narrow, by our tests.", "With spin–orbit coupling a gap in r²SCAN is usually too narrow, so it needn't be nearer the real one than the gap without."], "caution": "Some of these results are doubtful; see the notes after them.", "structure": {"cell": {"a": 8.562}, "sites": [["Rb", "8c", 0.25, 0.25, 0.25], ["Mg", "4a", 0, 0, 0], ["Hg", "4b", 0.5, 0.5, 0.5], ["F", "24e", 0.2323, 0, 0]], "relaxed_in": "r²SCAN", "starting_structure": "a calculated one from the Alexandria database"}, "values": {"electron_mass_mₑ": 0.65, "electron_density_of_states_mass_mₑ": 0.63, "effective_density_of_conduction_states_at_300_K_per_cm3": 1.3e+19, "conduction_bottom_at": "Γ", "distance_to_the_next_conduction_band_eV": "over 5", "hole_mass_mₑ": 6.2, "hole_density_of_states_mass_mₑ": 21, "effective_density_of_valence_states_at_300_K_per_cm3": 2.4e+21, "valence_top_at": "Γ", "distance_to_the_next_valence_band_eV": 0.0}, "ground_state": {"method": "r²SCAN", "program": "dft", "energy_above_hull_meV_per_atom": 0, "magnetic_order": "none"}, "notes_on_the_results": {"notes": ["Electrons, whose edge lies at Γ: 0.65 mₑ in all directions. Their density-of-states mass, with all bands and valleys, is 0.63 mₑ. At the edge's own wavevector, the next band lies 5.29 eV higher. Among the states within 0.1 eV of the edge, that vertical distance falls to about 5.03 eV.", "Two bands meet at the valence top, to within 5 meV.", "With spin–orbit coupling the valence top is at a point near k = (0.83, 0, 0), so the holes' masses may differ from these."]}, "run_times": {"this_property": ["r²SCAN single point with band energies, 5 runs (10 atoms, 4×4×4 k-mesh): from 5 s (bands at 1 k-point) to 15 s (bands at 102 k-points) on 4 vCPUs (Intel Xeon), summing to 53 s.", "r²SCAN single point with band energies, 2 runs (10 atoms, 4×4×4 k-mesh, bands at 320 k-points): 5 to 6 s each on 16 vCPUs (AMD EPYC).", "BoltzTraP2, band interpolation and Boltzmann transport (10 atoms, 3 bands, 211 irreducible k-points): 9 s on 4 vCPUs (Intel Xeon).", "Together these used 7.1 vCPU-minutes."]}}